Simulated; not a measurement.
{"guest": "Ge", "face": "RuAl(100)", "about": "Ge in place of Ru, from the face inwards. That bears on whether it gathers at the face of a growing film of RuAl, or is buried in it. The face was cut from the crystal with a = 2.99 Å, with Al outermost.", "method": "Plane-wave PAW DFT in VASP 6.6.1, with its usual datasets at 450 eV. rev-vdW-DF2 made the structures, from the proposals of the learned potential PET-MAD. RPBE, BEEF-vdW and r²SCAN+rVV10 are single points on those, with all lengths scaled to each one's own lattice. The face is an ideal one, in a small cell with no other defect, and energies are electronic unless they say otherwise. The slab is Al40Ru32, 11.8 Å thick with its lowest 24 atoms held, in a cell of 0.72 nm² by 25.5 Å. Its k-mesh is 3×3 for structures and 4×4 shifted for energies, which are extrapolated from a Gaussian smearing of 0.2 eV, and have a dipole correction. The slab's runs have no spin, and each state was tested for a magnet from one start in rev-vdW-DF2. Against rev-vdW-DF2's, lengths are +1.0% in RPBE, +0.6% in BEEF-vdW, -0.4% in r²SCAN+rVV10. The guest is counted from solid Ge, and the atom that it replaces from solid Ru, which needn't be in equilibrium with this compound.", "search": "One Ru atom was replaced in each of 2 of its planes. At each site, PET-MAD relaxed 32 starts up to 1.5 Å off the site, and DFT the lowest one or two that stayed within 2.4 Å of it and left the other atoms on theirs. Any structure in which whole planes of the film had slid was set aside, even if lower, since these values are for the unfaulted film. The guest may be lower between the atoms, on top of the face, or where a neighbour has filled the site, none of which is sought here, and nor is any barrier.", "known_errors": ["Our check against measurements, mostly quoted ones, had only lone atoms in pure metals, with no halogen and only two on a lattice site. It added the interstitials' zero-point energies. For the deepest H's energy against the enthalpy of solution in the bulk, in 14 cases (H), rev-vdW-DF2 was off by a mean 0.11 eV (24% of their mean size), and by 21% in the changes between them, which met our mark. The first figure is 42% in RPBE, 52% in BEEF-vdW and 23% in r²SCAN+rVV10. For the face's state against the deepest, beside the enthalpy of segregation, in 15 cases (C, S, Si and H), rev-vdW-DF2 was off by a mean 0.29 eV (23% of their mean size), and by 56% in the changes between them, which missed our mark. The first figure is 25% in RPBE, 25% in BEEF-vdW and 30% in r²SCAN+rVV10. Those on a lattice site were off by 0.70 eV (50%) and 0.75 eV (79%), against measurements that we had marked beforehand as weak.", "In random samples, the differences between a case's states and tops moved by a mean 0.01 eV (1% of their mean size) and at most 0.10 eV, in 174 cases, with two more k-points each way in rev-vdW-DF2. Lone atoms' formation energies then moved by a mean 0.01 eV (1% of their mean size) and at most 0.14 eV, in 171 cases. The Bader charges' grid wasn't tested.", "Our DFT code, a second code with its own datasets, differed on the energies between states and tops by a mean 0.02 eV (1% of their mean size) and at most 0.14 eV, in 122 cases, and in r²SCAN+rVV10 by a mean 0.02 eV (1% of their mean size) and at most 0.15 eV, in 122 cases. It didn't repeat the formation energies.", "On lattice sites, a larger slab moved those differences in rev-vdW-DF2 by a mean 0.11 eV (13% of their mean size) and at most 0.53 eV, in 18 cases, and the formation energies by a mean 0.09 eV (5% of their mean size) and at most 0.59 eV, in 20 cases.", "Between the atoms, a larger slab moved those differences in rev-vdW-DF2 by a mean 0.08 eV (4% of their mean size) and at most 0.37 eV, in 9 cases, and the formation energies by a mean 0.05 eV (4% of their mean size) and at most 0.20 eV, in 9 cases.", "With three times the starts, on the same potential, 1 of 119 states and 1 of 15 tops were new or over 0.05 eV lower."], "sites": [{"site_under_the_outermost_atoms_Å": 1.3, "the_guest_lies": "in the site", "formation_energy_eV": {"rev-vdW-DF2": 1.73, "RPBE": 1.87, "BEEF-vdW": 1.93, "r²SCAN+rVV10": 1.92, "range": "0.20 eV, 11% of their mean size", "signs": "agree"}, "energy_over_that_at_4.3_Å_eV": {"rev-vdW-DF2": 0.85, "RPBE": 0.93, "BEEF-vdW": 0.94, "r²SCAN+rVV10": 1.11, "range": "0.26 eV, 27% of their mean size", "signs": "agree"}, "in_rev-vdW-DF2": {"move_off_the_site_Å": 0.33, "height_over_the_clean_face's_outermost_atoms_Å": -1.59, "nearest_neighbours_Å": {"Ru": [2.59, 2.91, 2.91, 2.91, 2.91], "Al": [2.62, 2.62, 2.62, 2.62, 2.77, 2.77, 2.77, 2.77]}, "bader_charge_e": -0.84, "largest_move_of_a_film_atom_Å": 0.2, "it_and_its_neighbours_Å": "Ge 0.00 0.00 -1.59; Ru 0.00 0.00 -4.18; Al 2.28 0.00 -2.89; Al 0.00 2.28 -2.89; Al 0.00 -2.28 -2.89; Al -2.28 0.00 -2.89; Al 0.00 2.12 0.20; Al -2.12 0.00 0.20; Al 2.12 0.00 0.20; Al 0.00 -2.12 0.20; Ru -2.04 2.04 -1.22; Ru 2.04 -2.04 -1.22; Ru 2.04 2.04 -1.22; Ru -2.04 -2.04 -1.22"}}, {"site_under_the_outermost_atoms_Å": 4.3, "the_guest_lies": "in the site", "formation_energy_eV": {"rev-vdW-DF2": 0.89, "RPBE": 0.94, "BEEF-vdW": 0.98, "r²SCAN+rVV10": 0.8, "range": "0.18 eV, 20% of their mean size", "signs": "agree"}, "in_rev-vdW-DF2": {"move_off_the_site_Å": 0.02, "height_over_the_clean_face's_outermost_atoms_Å": -4.32, "nearest_neighbours_Å": {"Al": [2.71, 2.71, 2.71, 2.71, 2.75, 2.75, 2.75, 2.75], "Ru": [2.87, 2.9, 2.9, 2.9, 2.9, 2.97]}, "bader_charge_e": -0.76, "largest_move_of_a_film_atom_Å": 0.16, "it_and_its_neighbours_Å": "Ge 0.00 0.00 -4.32; Al 0.00 2.23 -5.85; Al -2.23 0.00 -5.85; Al 2.23 0.00 -5.85; Al 0.00 -2.23 -5.85; Al 0.00 -2.23 -2.72; Al 2.23 0.00 -2.72; Al -2.24 0.00 -2.72; Al 0.00 2.24 -2.72; Ru 0.00 0.00 -7.19; Ru -2.05 -2.05 -4.27; Ru -2.05 2.05 -4.27; Ru 2.05 -2.05 -4.27; Ru 2.05 2.05 -4.27; Ru 0.00 0.00 -1.35"}}], "doubts": ["Some of these results are doubtful; see the notes after them."], "notes_on_the_results": {"doubts": ["The state at 1.3 Å isn't the lowest that was found. A structure with the guest over 2.4 Å from the site lies 0.28 eV lower, in rev-vdW-DF2 on the structures' mesh, and such structures weren't sought for themselves."]}, "run_times": ["rev-vdW-DF2 single points on a crystal at several volumes in VASP, 3 runs (2 atoms): 370 to 756 s each on 16 vCPUs (AMD EPYC).", "RPBE single points on a crystal at several volumes in VASP, 3 runs (2 atoms): 29 to 45 s each on 16 vCPUs (AMD EPYC).", "BEEF-vdW single points on a crystal at several volumes in VASP, 3 runs (2 atoms): 378 to 414 s each on 16 vCPUs (AMD EPYC).", "r²SCAN+rVV10 single points on a crystal at several volumes in VASP, 3 runs (2 atoms): 96 to 207 s each on 16 vCPUs (AMD EPYC).", "a search with the learned potential PET-MAD, 3 runs (72 atoms): 42 to 58 s each on 16 vCPUs (AMD EPYC).", "rev-vdW-DF2 relaxation of a slab in VASP, with the learned potential PET-MAD choosing the steps, 5 runs (72 atoms): 867 to 1,344 s each on 16 vCPUs (AMD EPYC, Intel Xeon).", "rev-vdW-DF2 single point on a slab in VASP, with Bader's charges by critic2, 3 runs (72 atoms): 495 to 972 s each on 16 vCPUs (AMD EPYC).", "RPBE, BEEF-vdW and r²SCAN+rVV10 single points on a slab in VASP, 3 runs (72 atoms): 2,734 to 3,306 s each on 16 vCPUs (AMD EPYC, Intel Xeon).", "rev-vdW-DF2 test for spin in VASP, 3 runs (72 atoms): 2,073 to 2,623 s each on 16 vCPUs (AMD EPYC, Intel Xeon)."]}